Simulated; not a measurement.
{"fragment": "Sc(C2H4)I2", "formula": "ScC2H4I2", "face": "Al₃Sc(111)", "about": "Part of a network of reactions for the thermal atomic layer deposition of Al3Sc on itself. The slab was cut from the crystal at rev-vdW-DF2's lattice (a = 4.094 Å), and is 7.3 Å thick, with its lowest 50% of atoms held and Al and Sc outermost. In rev-vdW-DF2 it had the lowest surface energy of 9 endings of 5 low-index faces that aren't polar, each in its smallest cell, at chemical potentials midway between those of the film's equilibria with its two neighbouring solids. In rev-vdW-DF2's tests of this slab with Cl, CO and an adatom, a finer k-mesh than the energies' moved an energy of adsorption by up to 0.03 eV (2.3%), a wider cell (where the site was the same) by 0.04 eV (2.8%), and more held layers by 0.11 eV (7.6%), where the percentages are of those energies' mean size.", "method": "Plane-wave PAW DFT. rev-vdW-DF2 made the structures and vibrations, from starts that learned potentials proposed, and r²SCAN+rVV10, optB88-vdW and RPBE are single points on those structures. optB88-vdW is close kin to rev-vdW-DF2, so their agreement shows little, and RPBE has no dispersion, so it binds large fragments too weakly. A star marks what is adsorbed. Each fragment is alone in its cell on a clean face, where a film that grows is crowded and rough. Energies are electronic, with no zero-point energy unless they say so. The slab is Al48Sc16, with its lowest 32 atoms held, in a cell of 1.16 nm² by 25 Å, with a dipole correction. Its k-mesh is 2×2 shifted for structures and 3×3 shifted for energies, which are extrapolated from a Gaussian smearing of 0.2 eV. Each energy had a search for lower electronic states. rev-vdW-DF2's also tested for a magnet, and the other methods have spin only where it found one. Free molecules and solids were relaxed in rev-vdW-DF2 too, in cells and meshes of their own, and each method has one cutoff for them and the slab. Atoms count as bonded within 1.22 times the sum of their covalent radii plus 0.1 Å, and hollows of different stacking aren't told apart. Wavenumbers are with the slab held still, so by the reduced mass the stretch of a bond to one of its atoms is too low, by up to about half where that atom is much the lighter.", "search": "The learned potential PET-MAD relaxed 112 starts, which were made by docking it at random sites. It then tried 96 changes to the lowest. Another learned potential relaxed 144 more starts. DFT relaxed 5 of the proposed structures.", "known_errors": ["Against 9 binding energies of H, O and small molecules on Ru, Rh and Ir, derived from measurements, the mean absolute error was 0.33 eV (29% of the mean size) in rev-vdW-DF2, 0.49 (43%) in r²SCAN+rVV10, 0.33 (29%) in optB88-vdW and 0.29 (25%) in RPBE. In rev-vdW-DF2, all of them were too strong. RPBE's error is mostly that of NH₃ and two alkanes, which it binds too weakly or not at all. In rev-vdW-DF2, 7 differences between them of over 0.2 eV (0.61 on average) were 25% off, and 100% had the right sign. So rev-vdW-DF2 missed our pass mark (0.2 eV and 25%, with differences under 50% off and 85% right in sign). Trends between faces are barely tested. No measured case had a halogen, a precursor or a large ligand, or was on Mo or a compound.", "In all 26 whole reactions that were checked against tabulated enthalpies (of metal halides, carbonyls and RuO₄), all four methods put the way from the gaseous precursor to the film too far uphill, by a mean 1.6 to 1.9 eV a molecule (47% to 57% of the mean size). Their spread doesn't show this error, and how it's shared among the steps is unknown.", "A random 75 early fragments were searched again, about three times as hard and from another seed. In rev-vdW-DF2 that found a state over 0.1 eV lower (3% of a mean formation energy) in 6 of them, by at most 0.8 eV. The larger ones among them had had about 50 to 65 starts on PET-MAD, where later ones have 112."], "first_starts_that_became_something_else_on_PET-MAD": {"ScI2* + C2H4*": 1}, "formation_energy_eV": {"reaction": "Sc(solid) + 2 CH4(g) + 2 HI(g) → Sc(C2H4)I2* + 3 H2(g)", "rev-vdW-DF2": -3.77, "r²SCAN+rVV10": -3.93, "optB88-vdW": -3.97, "RPBE": -2.13, "range": "1.84 eV, 53% of their mean size (0.20 eV without RPBE)", "signs": "agree"}, "in_rev-vdW-DF2": {"bonded": "Sc to 3 Al and 1 Sc; C to 1 Sc; H to 1 Sc; C to 1 Al and 1 Sc; I to 1 Sc (×2)", "bonds_to_the_slab_Å": {"Sc1–Al(s)": [2.79, 2.8, 2.96], "Sc1–Sc(s)": [3.46], "C2–Sc(s)": [2.3], "H3–Sc(s)": [2.25], "C5–Al(s)": [2.13], "C5–Sc(s)": [2.55], "I8–Sc(s)": [3.01], "I9–Sc(s)": [3.04]}, "own_bonds_Å": {"Sc1–C2": 2.36, "C2–H3": 1.12, "C2–H4": 1.12, "C2–C5": 1.53, "C5–H6": 1.1, "C5–H7": 1.11, "Sc1–I8": 2.87, "Sc1–I9": 2.86}, "bader_charge_e": -1.08, "bader_charges_e": {"Sc1": 1.46, "C2": -0.53, "H3": -0.04, "H4": -0.02, "C5": -0.68, "H6": 0.0, "H7": 0.0, "I8": -0.65, "I9": -0.65}, "work_function_eV": {"clean": 4.43, "with_it": 4.37}, "d_band_centre_of_the_bonded_atoms_when_clean_eV": 1.95, "largest_move_of_a_slab_atom_Å": 0.37, "wavenumbers_cm-1": "21 25 49 63 71 82 132 159 194 220 231 302 331 394 446 640 871 915 975 1090 1173 1383 1395 2749 2811 2879 2931", "poses_and_their_eV_above_it_on_the_structures_mesh": [["Sc to 3 Al and 1 Sc; C to 1 Sc; H to 1 Sc; C to 1 Al and 1 Sc; I to 1 Sc (×2)", 0.0], ["Sc to 3 Al; C to 1 Sc; I to 1 Sc (×2)", 0.19], ["Sc to 3 Al; C to 1 Al and 1 Sc; H to 1 Sc; C to 1 Al; I to 1 Sc (×2)", 0.25], ["Sc to 3 Al; C to 1 Sc; C to 1 Al and 1 Sc; H to 1 Sc; I to 1 Sc (×2)", 0.49]], "structure_Å": "Sc1 0.00 0.00 2.02; C2 -2.22 0.73 2.32; H3 -2.59 1.79 2.36; H4 -1.90 0.57 3.38; C5 -3.34 -0.24 1.95; H6 -4.29 -0.04 2.46; H7 -3.01 -1.26 2.23; I8 -0.07 -2.72 2.93; I9 2.16 1.67 2.89; Sc(s) -2.55 1.38 0.14; Al(s) 0.26 1.55 -0.30; Al(s) 1.77 -0.97 -0.16; Al(s) -1.05 -0.99 -0.38; Al(s) -4.08 -0.99 0.09; Sc(s) 0.29 -3.44 0.03; Sc(s) 3.11 1.53 0.00"}, "run_times": ["a search for a fragment's poses with the learned potential PET-MAD (73 atoms): 698 s on 16 vCPUs (Intel Xeon).", "relaxations with a learned potential, and not DFT (73 atoms): 23 s on one shared H100.", "rev-vdW-DF2 relaxation of a slab, 6 runs (64 to 73 atoms): 17 to 379 s each on 16 vCPUs (AMD EPYC, Intel Xeon).", "rev-vdW-DF2 single point on a slab, with a search for lower electronic states, 3 runs (64 to 73 atoms): 14 to 143 s each on 16 vCPUs (AMD EPYC).", "r²SCAN+rVV10 single point on a slab, with a search for lower electronic states, 2 runs (64 to 73 atoms): 59 to 249 s each on 16 vCPUs (AMD EPYC, Intel Xeon).", "optB88-vdW single point on a slab, with a search for lower electronic states, 2 runs (64 to 73 atoms): 23 to 32 s each on 16 vCPUs (AMD EPYC).", "RPBE single point on a slab, with a search for lower electronic states, 2 runs (64 to 73 atoms): 12 to 55 s each on 16 vCPUs (AMD EPYC, Intel Xeon).", "rev-vdW-DF2 force constants of an adsorbate by finite differences in the DFT code, 2 runs (73 atoms): 222 to 281 s each on 16 vCPUs (AMD EPYC)."]}